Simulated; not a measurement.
{"formula": "CsN2F", "space_group": "C2/m", "property": "orbital make-up of the electronic states", "method": {"name": "r²SCAN+rVV10, with Löwdin's projections of the states", "program": "our DFT code", "known_error": "In our tests on 61 crystals, our DFT code and VASP agreed within 0.05 eV on a centre and 1 point on a share nine times in ten, but another choice of orbitals often changes a share by 10 to 60% of itself, and typically moves a centre by 0.1 eV, or by 0.3 for an early metal's d and 0.7 for a metal's p."}, "notes": ["Our DFT code projects the states on free atoms' orbitals, made orthogonal by Löwdin's method, and our own script averages over energy, so counts and shares are approximate.", "A shell's centre is the mean energy of the middle 80% of its filled states, over all its element's atoms, and its marks are the means around their 10% and 90% points. Its count includes its share of the bonds, so a formally empty shell has one too.", "What a shell has below the lowest energy that is counted, as in the 2s bands of N, O and F, is left out, so its count can be short.", "Energies are from the valence-band top, and states are counted down to −12 eV, or −17 for Cs 5p. A shell may have gaps between its marks, so its centre is a mean and needn't be a level. Weight in a distant band can pull a mark far out, and the centre too.", "The shares of the highest filled and the lowest empty state are means over any states that are degenerate with them. Those within 0.3 eV can differ, since a flatter band nearby can outweigh that state.", "The rest of the states lies in shells that aren't named, such as most elements' outer s, or in no orbital, as between the atoms. Most metals' empty p shells aren't projected on, so their neighbours' counts and shares take in part of that weight.", "The empty d shell of Cs isn't projected on, so the other atoms' shares take in part of that weight.", "These states are calculated without spin–orbit coupling, which would split Cs 5p.", "The remaining notes are on the crystal's structure and ground state.", "The gap in r²SCAN+rVV10 is typically 20 to 30% too narrow, by our tests."], "structure": {"cell": {"a": 11.688, "b": 3.971, "c": 8.196, "beta": 91.74}, "sites": [["Cs", "2a", 0, 0, 0], ["Cs", "2c", 0, 0, 0.5], ["N", "4i", 0.2582, 0, 0.3144], ["N", "4i", 0.2741, 0, 0.1836], ["F", "4i", 0.4685, 0, 0.7486]], "relaxed_in": "r²SCAN+rVV10", "starting_structure": "a calculated one from the Alexandria database"}, "values": {"filled_shells": {"Cs 5p": {"electrons_per_atom": 6.0, "centre_eV": -5.89, "lower_mark_eV": -6.5, "upper_mark_eV": -5.1}, "N 2p": {"electrons_per_atom": 3.0, "centre_eV": -6.19, "lower_mark_eV": -8.1, "upper_mark_eV": -4.9}, "F 2p": {"electrons_per_atom": 5.9, "centre_eV": -0.58, "lower_mark_eV": -1.1, "upper_mark_eV": -0.2}}, "shares_within_0.3_eV_of_the_valence_band_top_percent": {"F 2p": 91, "the rest": 9}, "shares_within_0.3_eV_of_the_conduction_band_bottom_percent": {"N 2p": 92, "the rest": 8}, "shares_of_the_highest_filled_state_percent": {"F 2p": 90, "the rest": 10}, "shares_of_the_lowest_empty_state_percent": {"N 2p": 91, "the rest": 9}}, "ground_state": {"method": "r²SCAN+rVV10", "program": "our DFT code", "energy_above_hull_meV_per_atom": 76, "magnetic_order": "none"}, "notes_on_the_results": {"notes": ["The highest energy at which Cs 5p holds most of the states is −5.24 eV, with no empty range between that and the next filled states.", "The remaining notes are on the crystal's structure and ground state.", "The crystal's relaxation began in space group P-1 with 8 atoms in the primitive cell, and ended within 0.03 Å of the higher symmetry of space group C2/m."]}, "run_times": {"this_property": ["Our DFT code, r²SCAN+rVV10 single point with density of states (8 atoms, 105 k-points, 1,050-point k-mesh for the density of states): 30 s on 16 vCPUs (Intel Xeon)."]}}